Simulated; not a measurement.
{"material": "amorphous Ge₂₃Se₃₉Te₃₈", "nominal_atomic_percent": {"Ge": 23.0, "Se": 39.0, "Te": 38.0}, "how_its_cells_were_made": "A learned potential (a NEP) cooled 6 melts of about 100 atoms (starting temperature 1200 K) at 0.7 K/ps, under 0.3 GPa, and another, PET-MAD, annealed them. VASP, in r²SCAN+rVV10 without spin, then relaxed each glass's atoms and volume at 0 K. The melts were cooled under a load, which was chosen to bring six trial glasses near their measured densities. So fast a quench leaves more disorder than a real glass has, and the composition may really crystallise or unmix.", "cell": "Number 3 of 6. One cell's values scatter about the glass's.", "atoms_in_the_cell": {"Ge": 23, "Se": 39, "Te": 38}, "structure": {"method": "A learned potential's quench, last relaxed in r²SCAN+rVV10 by our DFT code.", "cubic_cell_side_angstrom": 14.881, "positions_angstrom": {"Ge": [[11.54, 0.48, 10.68], [14.24, 13.4, 6.67], [12.63, 6.38, 10.92], [11.7, 6.72, 4.27], [8.16, 10.23, 7.4], [6.95, 4.45, 8.63], [9.59, 12.71, 12.23], [12.87, 6.36, 7.44], [9.62, 6.16, 9.06], [13.26, 6.95, 14.55], [5.89, 12.66, 5.87], [9.66, 8.04, 4.78], [0.48, 8.23, 9.33], [3.5, 9.5, 10.96], [8.1, 1.01, 4.37], [7.15, 10.26, 10.97], [4.26, 10.07, 5.08], [9.51, 1.18, 13.62], [9.63, 6.73, 1.39], [7.83, 3.42, 1.62], [14.51, 0.46, 9.68], [6.83, 0.2, 0.8], [6.8, 8.12, 6.97]], "Se": [[6.42, 10.84, 4.39], [10.6, 13.95, 14.01], [10.9, 7.67, 7.79], [1.7, 10.23, 9.57], [8.14, 3.36, 3.99], [5.78, 2.22, 1.42], [7.22, 12.27, 12.22], [13.36, 8.6, 10.59], [10.27, 6.27, 11.33], [7.24, 6.91, 9.15], [5.39, 13.23, 0.54], [10.83, 5.19, 2.7], [7.53, 5.69, 0.86], [5.7, 3.95, 6.72], [13.24, 4.86, 9.2], [9.84, 2.83, 0.42], [3.67, 11.95, 6.45], [9.32, 8.79, 2.52], [0.81, 13.57, 8.54], [9.11, 9.93, 9.6], [1.16, 2.24, 9.85], [9.24, 4.0, 8.15], [10.88, 7.28, 14.31], [14.0, 0.72, 5.7], [9.88, 10.19, 5.74], [13.51, 14.53, 11.7], [5.27, 10.24, 9.51], [10.52, 2.32, 11.81], [3.55, 10.81, 12.93], [2.86, 9.76, 3.15], [9.83, 13.8, 10.13], [7.39, 12.46, 7.69], [12.52, 4.93, 5.61], [1.83, 6.31, 9.64], [12.48, 1.29, 8.66], [7.25, 0.59, 13.34], [7.01, 8.28, 12.32], [7.81, 6.71, 5.36], [13.87, 5.5, 12.71]], "Te": [[13.49, 8.27, 3.1], [4.54, 14.83, 8.99], [13.22, 3.26, 0.39], [6.92, 0.98, 9.89], [1.59, 0.68, 4.9], [3.52, 3.14, 7.89], [0.44, 11.78, 4.9], [10.77, 13.37, 5.29], [1.53, 2.8, 12.42], [6.15, 3.45, 10.86], [14.61, 8.18, 6.85], [0.43, 14.76, 0.12], [12.02, 12.46, 7.51], [3.96, 5.25, 0.29], [3.69, 13.46, 2.47], [2.36, 3.0, 0.46], [3.09, 7.03, 11.76], [12.32, 10.91, 14.79], [2.04, 3.21, 4.07], [3.39, 0.85, 13.23], [14.44, 9.32, 14.31], [3.57, 8.67, 14.46], [4.28, 7.76, 6.32], [8.85, 14.44, 2.35], [1.64, 12.47, 0.98], [13.0, 10.96, 3.61], [7.9, 9.16, 14.49], [5.66, 0.26, 5.17], [10.01, 1.02, 6.12], [1.82, 4.7, 6.44], [11.03, 10.55, 12.29], [3.33, 13.74, 11.25], [12.98, 2.06, 2.91], [13.05, 14.49, 1.75], [4.37, 5.89, 2.94], [2.13, 7.32, 3.61], [5.59, 9.47, 1.22], [14.58, 5.44, 1.35]]}}, "density": {"method": "The volume that VASP's r²SCAN+rVV10 gave after the learned potential's quench.", "known_error": "It was about 4% under the measured density in 32 chalcogenide glasses and films.", "g_per_cm3": 4.84}, "thermal_conductivity": {"method": "Calculated by the harmonic theory of Allen and Feldman, in r²SCAN+rVV10 without spin, by our plane-wave PAW DFT code. That relaxed the cell's atoms again at its volume, to 0.003 eV/Å, and found its force constants by perturbation theory, at 300 eV and Γ. They were interpolated to 4×4×4 wavevectors, with the long-ranged forces of the Born charges. A mode's diffusivity sums its couplings to the others by the heat flux, and we gave that sum's delta function a Gaussian's standard deviation of 0.32 meV, which is four spacings of the lower half of the modes. The modes have Bose–Einstein statistics, and the structure is frozen at every temperature. Anharmonicity, the long free paths of sound waves, any electrons' heat and a film's interfaces are left out.", "known_error": "It usually reads low, and it failed its check on changes. For about 35 chalcogenide glasses and films at room temperature, it gave a median of about 0.75 of the measured value, and 0.6 to 1.15 for eight in ten. Most bulk selenides read about 0.7, as did Ge₂Sb₂Te₅, the best-measured film, while one laboratory's films and two Te-rich glasses mostly read high. It followed the changes among bulk Ge–Ga–Se glasses, but among like tellurides it did worse than assuming none. Other temperatures are unchecked, and many such glasses soften or crystallise below 600 K.", "at_300_k_w_per_m_k": 0.13, "along_x_y_and_z_at_300_k_w_per_m_k": [0.134, 0.113, 0.142], "by_temperature_w_per_m_k": {"100 K": 0.12, "150 K": 0.125, "200 K": 0.128, "250 K": 0.129, "300 K": 0.13, "400 K": 0.13, "500 K": 0.131, "600 K": 0.131}}, "dielectric_response": {"method": "Perturbation theory in r²SCAN+rVV10 by our DFT code, on one shifted k-point, with the ions' part from the harmonic modes at Γ. One soft mode can dominate that part in a cell.", "known_error": "These weren't checked against measurements, and defect levels in a quenched cell's gap can inflate them. In 99 chalcogenide cells the electronic constant was a median 6% above that of a method in VASP, and the static one 9%. In this cell, the program warned that the k-points may be too few for this response.", "electronic_dielectric_constant": 10.3, "static_dielectric_constant": 14.4, "mean_born_charges_e": {"Ge": 2.48, "Se": -1.4, "Te": -0.06}}, "run_times": ["r²SCAN+rVV10 relaxation, perturbation theory with a field and Allen–Feldman sums in our DFT code (100 atoms): 2,270 s on 16 vCPUs (AMD EPYC)."]}